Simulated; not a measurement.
{"formula": "C16H16CdO10S", "space_group": "C2", "property": "band gap", "method": {"name": "HSE06, without phonons or spin–orbit coupling, but for the values that name the coupling", "program": "dft"}, "notes": ["HSE06's band edges were sought on its k-mesh, at points where the ground state's bands lie at or near their edges, and where its own levels pointed to a narrower gap. So a place that symmetry doesn't fix is usually taken from those bands, and is only rough.", "Coordinates of k are in the reciprocal axes of the conventional cell."], "values": {"band_gap_eV": 4.6, "gap_type": "direct", "valence_top_at": "near k = (0, 0.46, 0)", "conduction_bottom_at": "near k = (0, 0.46, 0)", "least_direct_gap_eV": 4.6, "band_gap_with_spin_orbit_eV": 4.6}, "structure": {"cell": {"a": 11.916, "b": 5.271, "c": 14.355, "beta": 111.28}, "sites": [["Cd", "2a", 0, -0.0322, 0], ["H", "4c", 0.0182, 0.5575, 0.8891], ["H", "4c", 0.0594, 0.593, 0.3642], ["H", "4c", 0.0604, 0.2828, 0.7586], ["H", "4c", 0.1528, 0.6731, 0.9273], ["H", "4c", 0.1275, 0.9809, 0.3099], ["H", "4c", 0.1662, 0.922, 0.7832], ["H", "4c", 0.2121, 0.106, 0.8942], ["H", "4c", 0.25, 0.791, 0.5644], ["C", "4c", 0.0355, 0.5706, 0.6484], ["C", "4c", 0.0887, 0.7137, 0.5942], ["C", "4c", 0.1034, 0.3941, 0.7177], ["C", "4c", 0.1676, 0.3091, 0.1079], ["C", "4c", 0.2101, 0.6825, 0.6085], ["C", "4c", 0.2248, 0.3619, 0.7315], ["C", "4c", 0.2218, 1.0086, 0.322], ["C", "4c", 0.2437, 0.0139, 0.8398], ["O", "4c", 0.0655, 0.2975, 0.1151], ["O", "4c", 0.0666, 0.7128, 0.9105], ["O", "4c", 0.0809, 0.0595, 0.4639], ["O", "4c", 0.2003, 0.1497, 0.057], ["O", "4c", 0.2013, 0.6906, 0.2043], ["S", "2b", 0, 0.922, 0.5]], "relaxed_in": "r²SCAN+rVV10", "starting_structure": "a measured one from the Crystallography Open Database"}, "ground_state": {"method": "r²SCAN+rVV10", "program": "dft", "energy_above_hull_meV_per_atom": 216, "band_gap_eV": 3.82, "magnetic_order": "none"}, "notes_on_the_results": {"notes": ["Spin–orbit coupling doesn't change the gap in r²SCAN on this structure, and so is taken not to change HSE06's.", "The remaining notes are on the crystal's structure and ground state.", "Its volume ends 5% smaller than in the measured structure from which it began. The calculation leaves out thermal and zero-point expansion."], "on_the_method": {"known_error": "In our tests on crystals other than halides to which it gave 4 to 6 eV, HSE06 missed 14 measured band gaps by 0.4 eV on average, nearly always too narrow, and 28 edges of absorption by as much, either way."}}, "run_times": {"this_property": ["HSE06 single point with band energies (44 atoms, 15 k-points, bands at 7 k-points): 80 s on 16 vCPUs (AMD EPYC).", "r²SCAN single point, 2 runs (44 atoms): 10 s (30 k-points) and 33 s (120 k-points) on 16 vCPUs (AMD EPYC).", "r²SCAN single point with band energies, 3 runs (44 atoms, 30 k-points): from 17 s (bands at 28 k-points) to 31 s (bands at 65 k-points) on 16 vCPUs (AMD EPYC), summing to 71 s.", "r²SCAN+SOC single point with band energies (44 atoms, 30 k-points, with a search for the band edges over many further k-points): 77 s on 16 vCPUs (AMD EPYC).", "Together these used 72 vCPU-minutes.", "Of these, the runs added for a study of the band edges with spin–orbit coupling (methods run: r²SCAN, r²SCAN+SOC) used 51 vCPU-minutes.", "A calculation may also rest on runs that weren't added for it."]}}